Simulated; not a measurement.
{"formula": "RbGaCl4", "space_group": "Pnma", "property": "vacancy", "of": {"defect": "Cl vacancy", "charge": 0}, "method": {"name": "r²SCAN+rVV10 supercell, relaxed in a fixed cell", "program": "dft", "known_error": "In 25 pure metals the vacancy's energy was 0.3 eV from the measured one on average and up to 1.1 eV off, and five vacancies other than O's in compounds with a gap were 0.2 to 1.1 eV too low; no alloy or metallic compound was checked, and of magnetic compounds only two oxides, whose O vacancies were 0.3 and 0.9 eV too high."}, "notes": ["Only the neutral defect was calculated, though in a crystal with a gap a charged one may cost less.", "An element's sites are numbered in the order in which the structure lists them.", "The remaining notes are on the crystal's structure and ground state.", "The gap of a halide in r²SCAN+rVV10 is typically 25 to 35% too narrow, by our tests."], "values": {"formation_energy_with_its_atom_put_in_its_element_eV": null, "element_as": null, "change_of_net_moment_muB": null}, "structure": {"cell": {"a": 10.961, "b": 6.985, "c": 9.237}, "sites": [["Rb", "4c", 0.1835, 0.25, 0.181], ["Ga", "4c", 0.0696, 0.25, 0.6892], ["Cl", "4c", 0.2321, 0.25, 0.5541], ["Cl", "4c", 0.4012, 0.25, 0.9349], ["Cl", "8d", 0.077, -0.0008, 0.8298]], "relaxed_in": "r²SCAN+rVV10", "starting_structure": "a measured one from the Crystallography Open Database"}, "ground_state": {"method": "r²SCAN+rVV10", "program": "dft", "energy_above_hull_meV_per_atom": 0, "magnetic_order": "none"}, "notes_on_the_results": {"notes": ["Its energy isn't settled. Of the 56 atoms over 5.0 Å away, it moves 6 by more than the 0.5 Å that is allowed. The largest such move is Cl's 0.69 Å, so the supercell may be too small for it, or the crystal unstable. The crystal itself has a lower form, into which the defect lets it relax. With the atom put back, the supercell of 72 atoms relaxes to 3 meV per atom under the crystal, or 0.21 eV in all. There Cl has moved furthest, by 0.52 Å, and to within 0.1 Å the space group is Pna2_1. In a supercell of 72 atoms that repeats every 11.6 Å, the calculation gave 3.38 eV for the vacancy on Cl3, against Cl₂ molecules. The vacancy is set against the supercell relaxed without it, which lies 0.21 eV under the undistorted crystal. The cell's net moment changed by 1.00 μB. A lone vacancy's energy in this crystal may be very different, so nothing here counts as a value. A learned potential (PET-OMat) gave DFT its first guess."]}, "run_times": {"this_property": ["The learned potential PET-OMat, relaxations of a supercell with a vacancy (71 atoms, 3 defect positions): 2.9 min on 16 vCPUs (Intel Xeon).", "r²SCAN+rVV10 relaxation in a fixed cell, 19 runs (4 k-points): from 62 s (71 atoms, 9 steps) to 6.7 min (71 atoms, spin-polarised, 12 steps) on 16 vCPUs, summing to 46 min.", "r²SCAN+rVV10 single point, 27 runs: from 36 s (71 atoms, 4 k-points, spin-polarised) to 3.4 min (71 atoms, 12 k-points, spin-polarised) on 16 vCPUs (Intel Xeon), summing to 34 min.", "r²SCAN+rVV10 single point (24 atoms, 12 k-points): 23 s on 4 vCPUs (Intel Xeon).", "Together these used 22 vCPU-hours.", "Its runs, timed or not, include those on the perfect crystal, but not any shared ones behind its element's energy."]}}